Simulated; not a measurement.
{"formula": "K4Cd2SnGe", "space_group": "Amm2", "property": "band gap under pressure", "method": {"name": "r²SCAN, from cells of slightly less and more volume with the shape and atoms relaxed, at 0 K", "program": "dft", "known_error": "In our tests of r²SCAN on nine mostly stiff crystals without moments, the gap's dE/d ln V was on average 1.0 eV from the measured one and its dE/dP 7 meV per GPa, though a soft crystal's error per GPa can be many times that."}, "notes": ["The slopes leave out spin–orbit coupling, which can change them."], "caution": "Some of these results are doubtful; see the notes after them.", "values": {"gap_slope_with_pressure_meV_per_GPa": -53.8, "gap_slope_with_log_volume_eV": 0.86, "least_direct_gap_slope_with_log_volume_eV": 0.25, "hydrostatic_bulk_modulus_GPa": 16.0}, "structure": {"cell": {"a": 6.376, "b": 10.737, "c": 8.363}, "sites": [["K", "4d", 0, 0.1686, 0], ["K", "4e", 0.5, 0.1739, 0.2821], ["Cd", "4c", 0.2574, 0, 0.6558], ["Sn", "2a", 0, 0, 0.3883], ["Ge", "2b", 0.5, 0, 0.9067]], "relaxed_in": "r²SCAN", "starting_structure": "a calculated one from the Open Quantum Materials Database"}, "ground_state": {"method": "r²SCAN", "program": "dft", "energy_above_hull_meV_per_atom": 2, "band_gap_eV": 0.2, "band_gap_with_spin_orbit_eV": 0.2, "magnetic_order": "none"}, "notes_on_the_results": {"notes": ["With 1% less and more volume (steps of 0.01 in ln V), and the shape and atoms relaxed, the pressure changes by +0.16 and −0.16 GPa, which is a bulk modulus of 16.0 GPa. Each 1% of volume changes a by 0.39%, b by 0.38% and c by 0.24%.", "The r²SCAN gap changes by −9 meV when squeezed and by +9 meV when stretched, so dE/d ln V is 0.86 eV and dE/dP is −53.8 meV per GPa.", "The least direct gap changes by −2 meV when squeezed and by +3 meV when stretched, so its dE/d ln V is 0.25 eV and its dE/dP is −15.6 meV per GPa.", "A slope of under 1 eV in the volume is within the method's error, so even its sign is unsure.", "The remaining notes are on the crystal's structure and ground state.", "In r²SCAN, a gap as narrow as this crystal's is often half the real one, or less."]}, "run_times": {"this_property": ["r²SCAN relaxation in a fixed cell, 6 runs (8 atoms, 144 k-points): from 9 s (1 step) to 26 s (3 steps) on 16 vCPUs (Intel Xeon), summing to 90 s.", "r²SCAN single point with band energies, 3 runs (8 atoms, 105 k-points, bands at 96 k-points): 13 to 19 s each on 16 vCPUs (Intel Xeon), summing to 49 s.", "Together these used 37 vCPU-minutes."]}}